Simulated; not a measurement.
{"formula": "Ba6PtRu2O12Cl2", "space_group": "P-3m1", "property": "altermagnetism and spin splitting", "method": {"name": "r²SCAN", "program": "dft", "known_error": "Its classing of a given order agreed with a second analysis for all 137 antiferromagnets in our tests, so it is as sure as the calculated order and structure."}, "notes": ["These values belong to the calculated collinear order, which may well not be the real one, and another order would have others.", "The values leave out spin–orbit coupling.", "The remaining notes are on the crystal's structure and ground state.", "The magnetic orders were compared without spin–orbit coupling, which is strong on Ru, and can change which is lowest.", "r²SCAN can choose the wrong magnetic order, or give one to a crystal that really has none."], "caution": "The crystal's structure or ground state is in some doubt; see the notes after the results.", "values": {"is_altermagnet": false, "largest_spin_moment_within_a_sphere_μB": 1.42}, "structure": {"cell": {"a": 5.825, "c": 15.143}, "sites": [["Ba", "2d", "1/3", "2/3", 0.081], ["Ba", "2d", "1/3", "2/3", 0.3644], ["Ba", "2d", "1/3", "2/3", 0.7863], ["Pt", "1a", 0, 0, 0], ["Ru", "2c", 0, 0, 0.1816], ["O", "6i", 0.1517, 0.8483, 0.9133], ["O", "6i", 0.1609, 0.8391, 0.2424], ["Cl", "2d", "1/3", "2/3", 0.5775]], "relaxed_in": "r²SCAN", "starting_structure": "a measured one from the Crystallography Open Database"}, "ground_state": {"method": "r²SCAN", "program": "dft", "energy_above_hull_meV_per_atom": 1, "magnetic_order": "antiferromagnetic"}, "notes_on_the_results": {"notes": ["In the calculated order, spins are parallel out to 5.50 Å, and opposed in 2/3 of the Ru–Ru pairs at 5.83 Å and in 2/3 at 8.01 Å. The real crystal's pattern can be another.", "It isn't an altermagnet, since a translation takes one spin's atoms to the other's, which makes the two spins' bands the same at every k-point. None of the orders that were searched is one.", "The remaining notes are on the crystal's structure and ground state.", "A non-collinear magnetic order, of which none was calculated, is likely to be lower.", "Without a U, the gap in r²SCAN of a compound with moments on an open d shell can be several times too narrow."]}}